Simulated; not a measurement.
{"formula": "TiMnGe", "space_group": "P-62m", "property": "plasma frequency and Fermi velocity", "method": {"name": "r²SCAN", "program": "The DFT code and BoltzTraP2 26.3.1", "known_error": "In our tests on 28 metals, its plasma frequencies missed the measured ones by 13% in the median and were mostly too high, most of all in the magnets Fe and FeSn, at 1.7 and 2.6 times the measured."}, "notes": ["BoltzTraP2 interpolated the bands from 250 irreducible k-points. The sums over the Fermi surface are at 300 K, without spin–orbit coupling. The plasma frequency is Drude's, unscreened. All electrons are taken to have one mean free path λ, which isn't calculated. Correlations that make electrons heavier are left out.", "These are the figures of the magnetic order that is given, and can change much with that order.", "The remaining notes are on the crystal's structure and ground state.", "r²SCAN can give a metal moments that are too large, or that the real one lacks, and can choose the wrong order.", "r²SCAN's large moments on Mn made several metals' volumes over 5% too large in our tests."], "caution": "The crystal's structure or ground state is in some doubt; see the notes after the results.", "values": {"plasma_frequency_eV": 2.18, "rms_fermi_velocity_1e5_m_per_s": 2.8, "resistivity_times_mean_free_path_1e-16_ohm_m2": 32.0, "lowest_plasma_frequency_eV": 1.54, "highest_plasma_frequency_eV": 3.1, "resistivity_times_mean_free_path_along_best_axis_1e-16_ohm_m2": 17.6, "resistivity_times_mean_free_path_along_worst_axis_1e-16_ohm_m2": 54.3, "spin_polarisation_of_current_percent": 35}, "structure": {"cell": {"a": 6.623, "c": 3.615}, "sites": [["Ti", "3f", 0.4134, 0, 0], ["Mn", "3g", 0.7464, 0, 0.5], ["Ge", "1a", 0, 0, 0], ["Ge", "2d", "1/3", "2/3", 0.5]], "relaxed_in": "r²SCAN", "starting_structure": "a calculated one from the Materials Project"}, "ground_state": {"method": "r²SCAN", "program": "dft", "energy_above_hull_meV_per_atom": 0, "magnetic_order": "ferrimagnetic"}, "notes_on_the_results": {"notes": ["The plasma frequency is 1.54 eV in the ab plane and 3.10 along c, with a root mean square of 2.18.", "The resistivity times λ is 54.3 × 10⁻¹⁶ Ω m² in the ab plane and 17.6 along c, with a harmonic mean of 32.0.", "The mean plasma frequency is 1.80 eV for the majority spin and 1.24 eV for the minority spin, which add in squares. In these sums the two spins have 0.21 and 0.14 states per eV and atom, with root-mean-square velocities of 2.97 and 2.53 × 10⁵ m/s. With one relaxation time, the current's spin polarisation is 35%, in favour of the majority spin.", "The remaining notes are on the crystal's structure and ground state.", "The crystal's relaxation moved far from the starting structure.", "The crystal's relaxation began in space group Ima2 with 18 atoms in the primitive cell, and ended within 0.03 Å of the higher symmetry of space group P-62m.", "Learned potentials relaxed some other structures of this formula and put them higher, and DFT didn't calculate them, so one may still be lower."]}, "run_times": {"this_property": ["r²SCAN single point with band energies, 3 runs (9 atoms, 720 k-points, spin-polarised): from 27 s (bands at 100 k-points) to 37 s (bands at 320 k-points) on 16 vCPUs (AMD EPYC), summing to 1.7 min.", "BoltzTraP2, band interpolation and Boltzmann transport, 2 runs (9 atoms): 5 s (12 bands, 100 irreducible k-points) and 5 s (13 bands, 250 irreducible k-points) on 4 vCPUs (Intel Xeon).", "Together these used 28 vCPU-minutes."]}}